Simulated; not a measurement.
{"title": "Selective deposition: binding and first reactions of Mo(cht)(CO)₃ [tricarbonyl(cycloheptatriene)molybdenum] on amorphous Ta₂O₅ with 4.7 OH per nm²", "notation": "A star marks what is bound to the surface. ·H marks a molecule or ligand that has taken up a hydrogen. cht is cycloheptatriene and CO is carbonyl.", "series": [{"series": "Selective deposition: Mo(cht)(CO)₃ [tricarbonyl(cycloheptatriene)molybdenum] on each surface", "what_changes": "the surface"}, {"series": "Selective deposition: each precursor on amorphous Ta₂O₅ with 4.7 OH per nm²", "what_changes": "the precursor"}], "method": {"slab": "The slab was cut from a glass that the learned potential PET-MAD-S 1.6 quenched from the melt, and that r²SCAN+rVV10 relaxed to zero stress. Its lower part is held, and carries three split water molecules. That potential placed the water, and annealed the slab, and r²SCAN+rVV10 then chose among several forms. For this record DFT relaxed all but the 49 held atoms of the slab's 102 (Ta₂₄H₁₂O₆₆), in a periodic cell of 11.13 by 11.42 Å at 92° (1.27 nm²) that is 32.5 Å high.", "dft": "Plane-wave PAW DFT, with a cutoff of 540 eV (around which the plane waves fade out), the Γ point alone, Gaussian smearing of 0.01 eV and a dipole correction. Each gas is one molecule in a box, at the same cutoff. Structures were converged on r²SCAN+rVV10's own forces, to 0.03 eV/Å unless a doubt says otherwise, by our optimiser, in which a learned potential only chooses the next point. Each energy is then a single point with a search for lower electronic states, magnetic ones included. The values in HSE06-D3(BJ), optB88-vdW, rev-vdW-DF2 and ωB97M-V are such single points on r²SCAN+rVV10's structures, and not those methods' own minima or saddles.", "search_for_poses": "Poses of the whole molecule were proposed by the learned potential PET-MAD-S 1.6.0 and another learned potential, from 240 starts and by brief heating. DFT relaxed 7 of the lowest. The bound state is the lowest that stayed whole, of those and of the reactions' own starts, and a lower one may exist.", "search_for_reactions": "The sorts of reaction were chosen by rule, from the molecule's groups and the face's sites. Each was searched with the potential PET-MAD (PET-MAD-S 1.6, learned from r²SCAN without spin), with D3(BJ) added, from many docked starts at a few sites of each kind and from the lowest poses, by climbing from half-made bonds and by driving them. A second search with a learned potential proposed further paths. DFT followed the likeliest paths of the likeliest sorts, going by their tops and by how firmly their products are held. A product is its own path's, and a lower one may lie at another site. A saddle has a negative curvature in DFT, and was followed down on both sides. No barrier was searched for between the gas, the bound state and a path's own start. A lower path, or another reaction altogether, may exist.", "warnings": "The optimiser's points go through the program's interface for dynamics, which can warn of a trajectory's energy whenever the search jumps to an unrelated structure. A real change of electronic state at a given structure shows against its single point, and is then listed as a doubt.", "states": "All of these are r²SCAN+rVV10's, unless a key names another method. An atom's number is its place in the cell, and a bonded neighbour is any atom within about 1.3 times the sum of the covalent radii, which at a saddle can be a mere contact. Energies count from the surface before the step, with any arriving gas far away. An imaginary wavenumber is from DFT's curvature along a direction that the optimiser's model gave, so its size is a lower limit. A slab's gap and edges are those of the whole thin slab at its k-points, surface states and underside included, so they aren't the material's own. Where a molecule has no bound empty level, its LUMO is a state of its box. The dipole is the whole cell's, and is positive where its positive end is on top. Lists of vibrations hold the other atoms still, and so can give a smaller imaginary one. Positions are those of the molecule and the atoms that hold it, with the vacuum along +z."}, "known_errors": ["This method's transition states missed our check against measurements: r²SCAN+rVV10 put 18 of 19, mostly of small molecules on silicon and metals, lower against the gas than experiments do, and was off by 0.38 eV on average (76% of their mean size, or 3.7 decades in a rate at 250 °C), and rev-vdW-DF2 by 0.30 eV (59%). A second check judged r²SCAN+rVV10's mean errors by pass marks that we fixed beforehand. Its measurements are mostly of small molecules, and its desorptions mostly of weakly bound ones, near 200 K. The 55 free-energy barriers to desorption from metals were 22% off, mostly too high, which passes, but is no better than guessing one value for all (rev-vdW-DF2 was 30% off, mostly too low, and misses). Without Au and Ag r²SCAN+rVV10's error is 32%, which would miss. The 31 on bare oxides and graphite were 18% off, which passes (rev-vdW-DF2 was 29% off, and misses). The 20 prefactors of desorption were 1.5 decades off, mostly too high, which only just passes, but is no better than guessing one value for all. The 16 free-energy barriers to a first reaction on metals were 26% off, mostly too low, which misses (rev-vdW-DF2 was 26% off, mostly too low, and misses). The 14 free-energy barriers to a layer's decomposition on metals were 51% off, mostly too high, which misses, and is no better than guessing one value for all (rev-vdW-DF2 was 50% off, and misses). The worst was four times too high, in a perfect layer that left its fragments no free site, and 3 more layers gave no value. The 10 chances that a precursor reacts at a collision were 4.2 decades off, too high in 8, which misses, and is no better than guessing one value for all (rev-vdW-DF2 was 4.0 decades off, too high in 8, and misses). About half of those references are our estimates from the dose that saturates a face, whereas the calculation is for its best site. The 12 chances that H₂ or CH₄ reacts at a collision with a metal were 1.6 decades off, too high in 12, which passes (rev-vdW-DF2 was 1.0 decades off, too high in 10, and passes). The 43 full layers' densities were 27% off, which misses. On metals the outcome was right for 42 of 43 molecules that react on heating, and 18 of 27 that leave whole, which misses. Another 5 of its slowest cases hadn't ended. No rate was checked for a precursor of Mo, Ru or Hf, on a native oxide, or for any precursor on a layer.", "In r²SCAN+rVV10, 39 bound states moved by 0.02 eV on average (1% of the binding), and by 0.2 eV at most. The tops of 34 fastest reactions moved by 0.11 eV (11% of the barrier): four were lower by 0.1 to 0.5 eV, and three were higher, the worst by 0.8 and 1.2 eV. Once a slower reaction's top fell by 0.5 eV, which made it the fastest. Both searches share their potentials and their rules for sites, so they can miss the same path.", "Outside the rates, energies are electronic ones, extrapolated to no smearing, with no zero-point, thermal or entropy terms and no spin–orbit coupling. They hold for this slab and coverage, and the slab's size wasn't varied for this case.", "The face is one ideal slab, without steps, defects or impurities other than any that its description names, and it carries one such molecule in each cell.", "These are calculated steps on ideal slabs, and no forecast of whether or where a film grows, even where the methods agree. A rule that we built on such steps called 22 of 50 published cases of selective deposition rightly (44%), where always saying “no selectivity” gets 25.", "The Ta₂O₅ slab isn't in its lowest form. The values here count from the slab as it was prepared, unless they say otherwise."], "doubts": ["This is one patch of 1.3 nm² of one glass, whose sites differ from each other and from other patches'.", "The loss of its triene wasn't among the sorts that were searched, and might be faster than any that is given."], "binding": {"value": {"quantity": "adsorption energy, which is negative where it binds. With its sign turned it's the barrier to desorption, if none lies in the way of adsorption", "eV": {"r²SCAN+rVV10": -1.41, "HSE06-D3(BJ)": -1.62, "optB88-vdW": -1.55, "rev-vdW-DF2": -1.22, "ωB97M-V": -1.43}, "agreement": "The slab's 5 methods with dispersion agree on the sign, and span 0.40 eV, or 28% of r²SCAN+rVV10's value."}, "relaxed_poses_above_the_lowest_in_r²SCAN+rVV10_eV": "0.00, 0.00, 0.01, 0.32, 0.48, 0.61, 0.90. These are the relaxations' own energies, before any search for a lower magnetic state.", "held_by": "3 hydrogen bonds between its O and the face's H", "shortest_distances_Å": {"its O to the face's H": 1.95}, "states": {"the surface alone": {"bonded_neighbours_Å": {"H95": "O94 0.96", "H99": "O82 0.96"}, "bader_charges_e": {"H95": 0.6, "H99": 0.62}, "gap_eV": {"r²SCAN+rVV10": 3.77, "HSE06-D3(BJ)": 4.87}, "band_edges_from_the_vacuum_eV": {"r²SCAN+rVV10": {"highest_filled": -6.63, "lowest_empty": -2.87}, "HSE06-D3(BJ)": {"highest_filled": -7.41, "lowest_empty": -2.54}}, "dipole_e_Å": 0.37}, "the free molecule": {"bonded_neighbours_Å": {"Mo103": "9 C at 1.97 to 2.45", "O122": "C121 1.15"}, "bader_charges_e": {"Mo103": 1.34, "O122": -1.2}, "homo_lumo_gap_eV": {"r²SCAN+rVV10": 2.43, "HSE06-D3(BJ)": 3.2}}, "the bound molecule": {"bonded_neighbours_Å": {"H95": "O94 0.96", "H99": "O82 0.97", "Mo103": "9 C at 1.93 to 2.52", "O122": "C121 1.17"}, "bader_charges_e": {"H95": 0.62, "H99": 0.64, "Mo103": 1.37, "O122": -1.25, "sum over the atoms from the gas": 0.03}, "gap_eV": {"r²SCAN+rVV10": 2.54, "HSE06-D3(BJ)": 3.27}, "dipole_e_Å": -0.02}}, "vibrations": {"method": "r²SCAN+rVV10, harmonic, with imaginary wavenumbers written as negative", "moving_atoms": "C10H10MoO3", "zero_point_energy_less_the_reactants_eV": 0.05, "wavenumbers_per_cm": [3638, 3550, 3178, 3172, 3165, 3164, 3149, 3122, 3099, 2988, 2042, 1952, 1845, 1571, 1540, 1491, 1468, 1457, 1428, 1379, 1334, 1257, 1252, 1230, 1201, 1090, 1016, 1011, 994, 978, 947, 932, 906, 888, 861, 808, 798, 709, 672, 646, 643, 612, 609, 574, 554, 510, 507, 495, 484, 468, 465, 450, 442, 436, 422, 378, 314, 244, 224, 164, 139, 123, 104, 90, 83, 73, 59, 49, 45, 39, 31, 22]}, "positions_Å": "O82 8.08 15.58 17.60; O94 5.98 11.61 17.98; H95 6.60 12.05 18.57; H99 8.02 14.95 18.33; Mo103 11.02 12.14 18.71; C104 13.82 13.20 18.37; C105 13.49 11.73 18.42; C106 12.75 11.06 17.49; C107 11.80 11.62 16.57; C108 11.30 12.93 16.51; C109 11.59 14.01 17.41; C110 12.57 14.04 18.39; H111 14.44 13.46 19.23; H112 14.42 13.42 17.47; H113 14.05 11.13 19.13; H114 12.80 9.97 17.50; H115 11.36 10.92 15.86; H116 10.53 13.11 15.78; H117 10.88 14.83 17.38; H118 12.54 14.88 19.08; C119 10.04 10.45 18.80; O120 9.35 9.52 18.74; C121 9.25 12.85 19.01; O122 8.15 13.21 19.20; C123 11.35 12.21 20.68; O124 11.57 12.27 21.80"}, "reactions": [{"sort": "loss of its CO to the gas", "equation": "Mo(cht)(CO)₃ → Mo(cht)(CO)₂* + CO", "reacting_bonds": {"where_the_path's_search_began": "at an OH bonded to one Ta", "bonds_to_form": ["Mo103–O97"], "bonds_to_break": ["Mo103–C121"]}, "outcome": "One saddle was found on the path.", "doubts": ["Some of these results are doubtful; see the notes after them."], "values": [{"quantity": "barrier, from the bound molecule to the highest saddle", "eV": {"r²SCAN+rVV10": 1.55, "HSE06-D3(BJ)": 1.8, "optB88-vdW": 1.6, "rev-vdW-DF2": 1.66, "ωB97M-V": 1.57}, "agreement": "The slab's 5 methods with dispersion span 0.25 eV, or 16% of r²SCAN+rVV10's value."}, {"quantity": "energy of the highest saddle, from the reactants apart", "eV": {"r²SCAN+rVV10": 0.14, "HSE06-D3(BJ)": 0.18, "optB88-vdW": 0.06, "rev-vdW-DF2": 0.44, "ωB97M-V": 0.13}, "agreement": "The slab's 5 methods with dispersion agree on the sign, and span 0.38 eV, or 271% of r²SCAN+rVV10's value."}, {"quantity": "reaction energy with all the products on the surface, from the reactants apart", "eV": {"r²SCAN+rVV10": -0.62, "HSE06-D3(BJ)": -0.64, "optB88-vdW": -0.68, "rev-vdW-DF2": -0.29, "ωB97M-V": -0.78}, "agreement": "The slab's 5 methods with dispersion agree on the sign, and span 0.49 eV, or 79% of r²SCAN+rVV10's value."}, {"quantity": "reaction energy with the by-product in the gas, from the reactants apart", "eV": {"r²SCAN+rVV10": -0.09, "HSE06-D3(BJ)": -0.14, "optB88-vdW": -0.15, "rev-vdW-DF2": 0.16, "ωB97M-V": -0.32}, "agreement": "The slab's 5 methods with dispersion disagree on the sign, and span 0.48 eV, about a value near zero."}, {"quantity": "desorption energy of the by-product, which includes the surface's relaxation afterwards, with no barrier searched for", "eV": {"r²SCAN+rVV10": 0.53, "HSE06-D3(BJ)": 0.5, "optB88-vdW": 0.53, "rev-vdW-DF2": 0.45, "ωB97M-V": 0.46}, "agreement": "The slab's 5 methods with dispersion agree on the sign, and span 0.08 eV, or 15% of r²SCAN+rVV10's value."}], "states": [{"state": "the path's start", "is": "a minimum", "energy_eV": -0.94, "lengths_Å": {"Mo103–O97": 3.62, "Mo103–C121": 1.95}, "bonded_neighbours_Å": {"O97": "H98 0.96, Ta76 1.94", "Mo103": "9 C at 1.95 to 2.49", "C121": "O122 1.17, Mo103 1.95"}, "bader_charges_e": {"O97": -1.21, "Mo103": 1.37, "C121": 0.8, "sum over the atoms from the gas": 0.02}, "gap_eV": {"r²SCAN+rVV10": 2.45, "HSE06-D3(BJ)": 3.17}, "dipole_e_Å": 0.88, "other_bonds_since_the_reactants": "Ta60–O122 and Ta62–O84 formed"}, {"state": "the saddle", "is": "a saddle", "energy_eV": 0.14, "lengths_Å": {"Mo103–O97": 2.42, "Mo103–C121": 2.61}, "angles_deg": {"C121–Mo103–O97": 68}, "imaginary_wavenumber_per_cm": 122, "bonded_neighbours_Å": {"O97": "H98 0.97, Ta76 2.05, Mo103 2.42", "Mo103": "8 C at 1.87 to 2.61, O97 2.42", "C121": "O122 1.14, Mo103 2.61"}, "bader_charges_e": {"O97": -1.25, "Mo103": 1.5, "C121": 1.08}, "gap_eV": {"r²SCAN+rVV10": 1.67, "HSE06-D3(BJ)": 2.27}, "dipole_e_Å": 0.43, "other_bonds_since_the_reactants": "Ta62–O84 and Ta72–O120 formed"}, {"state": "the path's end", "is": "a minimum", "energy_eV": -0.62, "lengths_Å": {"Mo103–O97": 2.22, "Mo103–C121": 4.33}, "bonded_neighbours_Å": {"O97": "H98 0.97, Ta76 2.11, Mo103 2.22", "Mo103": "8 C at 1.86 to 2.66, O97 2.22", "C121": "O122 1.12, Ta60 2.53"}, "bader_charges_e": {"O97": -1.27, "Mo103": 1.5, "C121": 1.19}, "gap_eV": {"r²SCAN+rVV10": 1.84, "HSE06-D3(BJ)": 2.53}, "dipole_e_Å": 0.45, "other_bonds_since_the_reactants": "Ta60–C121, Ta62–O84 and Ta72–O120 formed"}, {"state": "the surface after the step", "is": "a minimum", "lengths_Å": {"Mo103–O97": 2.23}, "bonded_neighbours_Å": {"O97": "H98 0.97, Ta76 2.10, Mo103 2.23", "Mo103": "8 C at 1.86 to 2.66, O97 2.23"}, "bader_charges_e": {"O97": -1.26, "Mo103": 1.5}, "gap_eV": {"r²SCAN+rVV10": 1.77, "HSE06-D3(BJ)": 2.45}, "band_edges_from_the_vacuum_eV": {"r²SCAN+rVV10": {"highest_filled": -4.69, "lowest_empty": -2.92}, "HSE06-D3(BJ)": {"highest_filled": -5.04, "lowest_empty": -2.59}}, "dipole_e_Å": 0.39, "other_bonds_since_the_reactants": "Ta62–O84 and Ta72–O120 formed"}, {"state": "the leaving gas", "is": "a molecule of CO", "bonded_neighbours_Å": {"C121": "O122 1.13"}, "bader_charges_e": {"C121": 1.21}, "homo_lumo_gap_eV": {"r²SCAN+rVV10": 7.82, "HSE06-D3(BJ)": 9.19}}], "vibrations_at_its_top": {"method": "r²SCAN+rVV10, harmonic, with imaginary wavenumbers written as negative", "moving_atoms": "C10H11MoO5", "zero_point_energy_less_the_reactants_eV": 0.03, "wavenumbers_per_cm": [3642, 3568, 3504, 3172, 3163, 3159, 3148, 3148, 3128, 3075, 2969, 2042, 1896, 1717, 1601, 1515, 1497, 1468, 1454, 1428, 1378, 1325, 1265, 1248, 1218, 1191, 1096, 1018, 1010, 1007, 1002, 994, 952, 928, 904, 897, 885, 848, 835, 787, 782, 722, 662, 640, 630, 608, 597, 589, 547, 526, 512, 506, 493, 488, 479, 464, 439, 367, 355, 336, 296, 257, 248, 232, 223, 222, 195, 181, 155, 154, 135, 117, 92, 85, 76, 71, 65, 58, 50, 44, -133]}, "positions_Å": {"the saddle": "Ta72 8.02 3.86 16.00; Ta76 1.79 5.83 14.12; O97 2.83 4.82 15.56; H98 3.21 4.01 15.17; Mo103 3.42 4.36 17.85; C104 1.71 4.01 20.27; C105 3.17 4.36 20.09; C106 3.62 5.64 19.68; C107 2.94 6.50 18.78; C108 1.80 6.22 18.03; C109 0.99 5.03 18.06; C110 0.97 4.01 18.97; H111 1.64 3.02 20.72; H112 1.24 4.71 20.98; H113 3.86 3.82 20.73; H114 4.60 5.98 20.02; H115 3.45 7.43 18.52; H116 1.55 6.94 17.26; H117 0.33 4.92 17.20; H118 0.32 3.17 18.74; C119 5.26 4.62 17.56; O120 6.45 4.73 17.52; C121 2.46 2.27 16.64; O122 2.28 1.15 16.79; C123 4.23 2.72 18.46; O124 4.76 1.80 18.95", "the surface after the step": "Ta72 8.02 3.88 16.02; Ta76 1.78 5.83 14.11; O97 2.79 4.74 15.60; H98 3.20 3.96 15.20; Mo103 3.49 4.71 17.72; C104 1.68 3.95 19.92; C105 3.16 4.25 19.90; C106 3.71 5.55 19.81; C107 3.17 6.61 19.04; C108 2.06 6.58 18.18; C109 1.13 5.51 17.97; C110 1.02 4.31 18.61; H111 1.54 2.89 20.10; H112 1.19 4.48 20.75; H113 3.78 3.53 20.42; H114 4.69 5.72 20.24; H115 3.77 7.51 18.98; H116 1.93 7.46 17.56; H117 0.50 5.63 17.10; H118 0.32 3.60 18.19; C119 5.33 4.81 17.51; O120 6.55 4.78 17.50; C123 3.99 2.84 17.87; O124 4.34 1.76 18.17"}, "notes_on_the_results": {"doubts": ["By the path's start, Ta62–O84 formed too. The energies include that."]}}, {"sort": "addition of the face's O–H to its cht ligand and its Mo", "equation": "O–H* + Mo(cht)(CO)₃ → O–Mo(CO)₃(cht·H)*", "reacting_bonds": {"where_the_path's_search_began": "at an OH bonded to one Ta, with that group's own hydrogen", "bonds_to_form": ["H95–C105", "Mo103–O94"], "bonds_to_break": ["O94–H95"], "bonds_free_to_break_or_stay": ["Mo103–C105"]}, "outcome": "Two saddles were found on the path.", "doubts": ["Some of these results are doubtful; see the notes after them."], "values": [{"quantity": "barrier, from the bound molecule to the highest saddle", "eV": {"r²SCAN+rVV10": 1.19, "HSE06-D3(BJ)": 1.46, "optB88-vdW": 1.28, "rev-vdW-DF2": 1.14, "ωB97M-V": 1.62}, "agreement": "The slab's 5 methods with dispersion span 0.48 eV, or 40% of r²SCAN+rVV10's value."}, {"quantity": "energy of the highest saddle, from the reactants apart", "eV": {"r²SCAN+rVV10": -0.22, "HSE06-D3(BJ)": -0.17, "optB88-vdW": -0.26, "rev-vdW-DF2": -0.08, "ωB97M-V": 0.19}, "agreement": "The slab's 5 methods with dispersion disagree on the sign, and span 0.45 eV, or 205% of r²SCAN+rVV10's value."}, {"quantity": "reaction energy with all the products on the surface, from the reactants apart", "eV": {"r²SCAN+rVV10": -0.94, "HSE06-D3(BJ)": -0.95, "optB88-vdW": -1.02, "rev-vdW-DF2": -0.77, "ωB97M-V": -0.96}, "agreement": "The slab's 5 methods with dispersion agree on the sign, and span 0.25 eV, or 27% of r²SCAN+rVV10's value."}], "notes": ["Where two minima follow each other on the path, the saddle between them wasn't located. They can differ in conformation or in bonding."], "states": [{"state": "saddle 1", "is": "a saddle", "energy_eV": -0.22, "lengths_Å": {"H95–C105": 2.12, "Mo103–O94": 2.92, "O94–H95": 0.97, "Mo103–C105": 3.14}, "angles_deg": {"O94–H95–C105": 147, "Mo103–C105–H95": 61, "H95–O94–Mo103": 75, "C105–Mo103–O94": 59}, "imaginary_wavenumber_per_cm": 49, "bonded_neighbours_Å": {"O94": "H95 0.97, Ta77 1.95", "H95": "O94 0.97", "Mo103": "C121 1.92, C119 1.97, C123 1.98, C108 2.31, C109 2.32, C107 2.39, C110 2.42", "C105": "H113 1.09, C106 1.35, C104 1.50"}, "bader_charges_e": {"O94": -1.22, "H95": 0.58, "Mo103": 1.38, "C105": -0.07, "sum over the atoms from the gas": 0.03}, "gap_eV": {"r²SCAN+rVV10": 2.05, "HSE06-D3(BJ)": 2.72}, "dipole_e_Å": 0.4, "other_bonds_since_the_reactants": "Mo103–C106 parted"}, {"state": "the path's end", "is": "a minimum", "energy_eV": -0.94, "lengths_Å": {"H95–C105": 1.09, "Mo103–O94": 2.08, "O94–H95": 2.44, "Mo103–C105": 3.18}, "bonded_neighbours_Å": {"O94": "Ta77 1.84, Mo103 2.08", "H95": "C105 1.09", "Mo103": "8 C at 1.98 to 2.58, O94 2.08", "C105": "H95 1.09, H113 1.10, C106 1.48, C104 1.53"}, "bader_charges_e": {"O94": -1.15, "H95": 0.07, "Mo103": 1.6, "C105": 0.07, "sum over the atoms from the gas": 0.66}, "gap_eV": {"r²SCAN+rVV10": 2.5, "HSE06-D3(BJ)": 3.31}, "dipole_e_Å": 0.95}], "notes_on_the_results": {"doubts": ["At saddle 1 none of the step's own bonds is clearly forming or breaking: each is either well beyond a bond's length or little changed by the unstable mode, in which H113 moves most. So it's either a very loose saddle or that of another motion on the way, such as a group's turning. Values that rest on it are this path's, and a better path may lie lower."]}}], "rates": {"about": "Rates are by transition-state theory, from each named method's energies on r²SCAN+rVV10's structures, with a value for each temperature. The spread is the range of the methods' logarithms. rev-vdW-DF2 and optB88-vdW are close kin, so their agreement shows little. Gases are ideal, with their translation, rigid rotation, symmetry number and spin. Calculated vibrations are r²SCAN+rVV10's harmonic ones, of the whole molecule and of the surface's light atoms that it engages. A small imaginary one counts as real, and any under 50 cm⁻¹ is raised to that. Estimated vibrations come from a rule of ours, which turns a gas's rigid motions into soft vibrations and is fitted to calculated ones, so their prefactors are only typical ones. On 919 calculated states, most of them outside that fit, it misses the free energy's thermal part by 12% on average (about 13-fold in a rate at 280 °C), and by far more with bulky ligands, so it's shifted to match a like calculated state where there is one. Every site is taken to cover 0.2 nm², to match the calculated one, to ignore its neighbours and to trap each molecule that strikes it while it's empty. Desorption follows from that by detailed balance. “At once” marks a constant over kT/h, about 10¹³ s⁻¹, where this theory fails and no spread is given. A reaction's rate is how fast an unreacted site is converted for good, if that were its only reaction. A product can fall back until its by-product leaves, or until a further step uses it up, which is assumed to take a second. Only the time that a site spends unreacted is counted, so a rate can exceed that step's. The rate includes the wait for a molecule, so it can't exceed the collisions, and methods that all reach that limit may still differ on the barrier. Tunnelling, other conformers and a weakly bound molecule's free gliding are left out, so the spread isn't the whole error. These are single steps on an ideal face, and not rates of growth.", "celsius": [150, 250, 350, 450], "gas_pressure_Pa": 10, "log10_collisions_with_a_site_per_second": [4.2, 4.1, 4.1, 4.1], "the_whole_molecule": {"vibrations": "calculated", "entropy_of_adsorption_J_per_mol_K_at_250_C_and_1_bar": -208, "desorption": {"log10_prefactor_per_second_at_250_C": 18.8, "arrhenius_activation_energy_eV_at_250_C": {"r²SCAN+rVV10": 1.3, "rev-vdW-DF2": 1.11, "optB88-vdW": 1.44, "HSE06-D3(BJ)": 1.51, "ωB97M-V": 1.32}, "log10_rate_constant_per_second": {"r²SCAN+rVV10": [3.2, 6.2, 8.2, 9.6], "rev-vdW-DF2": [5.5, 8.1, 9.8, 11.0], "optB88-vdW": [1.6, 4.9, 7.1, 8.7], "HSE06-D3(BJ)": [0.8, 4.2, 6.5, 8.2], "ωB97M-V": [3.0, 6.0, 8.1, 9.5], "spread": [4.7, 3.9, 3.3, 2.8]}}, "log10_share_of_sites_taken_if_it_did_not_react": {"r²SCAN+rVV10": [0.0, -2.1, -4.1, -5.6], "rev-vdW-DF2": [-1.4, -3.9, -5.7, -6.9], "optB88-vdW": [0.0, -0.9, -3.0, -4.6], "HSE06-D3(BJ)": [0.0, -0.3, -2.4, -4.1], "ωB97M-V": [0.0, -1.9, -3.9, -5.4], "spread": [1.4, 3.6, 3.3, 2.8]}}, "reactions": [{"equation": "Mo(cht)(CO)₃ → Mo(cht)(CO)₂* + CO", "vibrations": "calculated", "over_its_transition_state_from_the_bound_molecule": {"log10_prefactor_per_second_at_250_C": 12.1, "arrhenius_activation_energy_eV_at_250_C": {"r²SCAN+rVV10": 1.54, "rev-vdW-DF2": 1.64, "optB88-vdW": 1.59, "HSE06-D3(BJ)": 1.79, "ωB97M-V": 1.55}, "log10_rate_constant_per_second": {"r²SCAN+rVV10": [-6.2, -2.7, -0.3, 1.4], "rev-vdW-DF2": [-7.5, -3.8, -1.2, 0.6], "optB88-vdW": [-6.8, -3.2, -0.8, 1.0], "HSE06-D3(BJ)": [-9.2, -5.1, -2.4, -0.4], "ωB97M-V": [-6.4, -2.9, -0.5, 1.2], "spread": [3.0, 2.4, 2.1, 1.8]}}, "log10_reverse_rate_constant_per_second": {"r²SCAN+rVV10": [4.0, 5.6, 6.8, 7.6], "rev-vdW-DF2": [4.3, 5.9, 7.0, 7.8], "optB88-vdW": [4.1, 5.8, 6.9, 7.7], "HSE06-D3(BJ)": [3.1, 5.0, 6.2, 7.1], "ωB97M-V": [2.1, 4.1, 5.5, 6.5], "spread": [2.2, 1.8, 1.5, 1.3]}, "desorption_of_its_by_product": {"log10_prefactor_per_second_at_250_C": 15.4, "arrhenius_activation_energy_eV_at_250_C": {"r²SCAN+rVV10": 0.43, "rev-vdW-DF2": 0.35, "optB88-vdW": 0.43, "HSE06-D3(BJ)": 0.4, "ωB97M-V": 0.37}, "log10_rate_constant_per_second": {"r²SCAN+rVV10": [10.2, 11.2, 11.9, 12.3], "rev-vdW-DF2": [11.2, 12.0, 12.5, 12.9], "optB88-vdW": [10.2, 11.2, 11.8, 12.3], "HSE06-D3(BJ)": [10.5, 11.5, 12.1, 12.5], "ωB97M-V": [11.0, 11.8, 12.4, 12.8], "spread": [1.0, 0.8, 0.7, 0.6]}}, "log10_chance_that_a_colliding_molecule_reacts_before_it_leaves": {"r²SCAN+rVV10": [-9.4, -8.9, -8.6, -8.3], "rev-vdW-DF2": [-13.0, -11.8, -11.0, -10.4], "optB88-vdW": [-8.5, -8.2, -7.9, -7.7], "HSE06-D3(BJ)": [-10.0, -9.4, -8.9, -8.6], "ωB97M-V": [-9.4, -8.9, -8.6, -8.3], "spread": [4.5, 3.6, 3.1, 2.7]}, "log10_rate_per_site_per_second_if_it_were_the_only_reaction": {"r²SCAN+rVV10": [-6.3, -4.8, -4.5, -4.2], "rev-vdW-DF2": [-8.9, -7.7, -6.9, -6.3], "optB88-vdW": [-6.8, -4.1, -3.8, -3.6], "HSE06-D3(BJ)": [-9.2, -5.5, -4.8, -4.5], "ωB97M-V": [-6.5, -4.8, -4.4, -4.2], "spread": [2.9, 3.6, 3.1, 2.7]}}, {"equation": "O–H* + Mo(cht)(CO)₃ → O–Mo(CO)₃(cht·H)*", "note": "By r²SCAN+rVV10 at 150 °C its product mostly falls back, so its rate rests on the assumed further step, and would be higher if that is quicker.", "vibrations": "calculated and estimated", "over_its_transition_state_from_the_bound_molecule": {"log10_prefactor_per_second_at_250_C": 12.8, "arrhenius_activation_energy_eV_at_250_C": {"r²SCAN+rVV10": 1.19, "rev-vdW-DF2": 1.14, "optB88-vdW": 1.28, "HSE06-D3(BJ)": 1.45, "ωB97M-V": 1.62}, "log10_rate_constant_per_second": {"r²SCAN+rVV10": [-1.3, 1.4, 3.2, 4.5], "rev-vdW-DF2": [-0.7, 1.8, 3.6, 4.9], "optB88-vdW": [-2.5, 0.5, 2.4, 3.9], "HSE06-D3(BJ)": [-4.5, -1.2, 1.0, 2.7], "ωB97M-V": [-6.5, -2.8, -0.3, 1.5], "spread": [5.8, 4.6, 3.9, 3.4]}}, "log10_reverse_rate_constant_per_second": {"r²SCAN+rVV10": [4.0, 5.8, 6.9, 7.8], "rev-vdW-DF2": [4.3, 6.0, 7.1, 7.9], "optB88-vdW": [3.6, 5.4, 6.6, 7.5], "HSE06-D3(BJ)": [3.2, 5.1, 6.4, 7.3], "ωB97M-V": [-1.1, 1.6, 3.4, 4.8], "spread": [5.4, 4.4, 3.7, 3.1]}, "log10_rate_of_first_reaching_its_product_per_site_per_second": {"r²SCAN+rVV10": [-1.4, -0.7, -0.9, -1.1], "rev-vdW-DF2": [-2.1, -2.1, -2.1, -2.0], "optB88-vdW": [-2.5, -0.4, -0.6, -0.8], "HSE06-D3(BJ)": [-4.5, -1.5, -1.4, -1.5], "ωB97M-V": [-6.5, -4.7, -4.2, -3.9], "spread": [5.1, 4.3, 3.6, 3.1]}, "log10_rate_per_site_per_second_if_it_were_the_only_reaction": {"r²SCAN+rVV10": [-5.4, -6.5, -7.9, -8.9], "rev-vdW-DF2": [-6.4, -8.0, -9.2, -10.0], "optB88-vdW": [-6.0, -5.8, -7.2, -8.3], "HSE06-D3(BJ)": [-7.7, -6.6, -7.7, -8.8], "ωB97M-V": [-6.5, -6.2, -7.7, -8.7], "spread": [2.3, 2.2, 2.0, 1.7]}}]}, "run_times": ["placing of the adsorbate's starts, by geometry alone: 3 s on 4 vCPUs (Intel Xeon).", "relaxations with a learned potential, and not DFT, 2 runs (124 atoms): 2 to 67 s each on one shared H100.", "anneals by molecular dynamics, and relaxations with a learned potential, and not DFT, 4 runs (122 to 124 atoms): 37 to 61 s each on one shared H100.", "search for poses with the learned potential PET-MAD-S 1.6.0 and D3 (124 atoms): 1,245 s on 16 vCPUs (AMD EPYC).", "r²SCAN+rVV10 relaxation, with the learned potential PET-MAD choosing the steps, 16 runs (102 to 124 atoms): 47 to 539 s each on 16 vCPUs (AMD EPYC, Intel Xeon).", "r²SCAN+rVV10 single point, with a search for lower electronic states, 22 runs (102 to 124 atoms): 114 to 725 s each on 16 vCPUs (AMD EPYC, Intel Xeon).", "r²SCAN+rVV10 relaxation of a molecule in the DFT code, with the learned potential PET-MAD choosing the steps (22 atoms): 38 s on 16 vCPUs (AMD EPYC).", "r²SCAN+rVV10 single point of a molecule in the DFT code, with a search for lower electronic states (22 atoms): 77 s on 16 vCPUs (AMD EPYC).", "search for the step's paths with the learned potential PET-MAD and D3(BJ), 2 runs (124 atoms): 3,362 to 4,029 s each on 32 vCPUs (Intel Xeon).", "first guesses at the step's saddles with the learned potential PET-MAD and D3(BJ), 2 runs (124 atoms): 510 to 626 s each on 16 vCPUs (AMD EPYC).", "searches for saddles and their ends with a learned potential, and not DFT, 6 runs (124 atoms): 31 to 362 s each on one shared H100.", "turning groups about their bonds, with no energies, 2 runs: 2 s each on 4 vCPUs (AMD EPYC).", "checks of the proposed structures with the learned potential PET-MAD and D3(BJ), 2 runs (124 atoms): 373 to 380 s each on 8 vCPUs (Intel Xeon).", "r²SCAN+rVV10 search for saddles and their ends in the DFT code, with the learned potential PET-MAD choosing the steps, 2 runs (124 atoms): 2,658 to 8,515 s each on 32 vCPUs (AMD EPYC, Intel Xeon).", "r²SCAN+rVV10 search for saddles and their ends in the DFT code, with the learned potential PET-MAD choosing the steps, 6 runs (124 atoms): 1,448 to 3,639 s each on 16 vCPUs (AMD EPYC, Intel Xeon).", "r²SCAN+rVV10 relaxation of a molecule in the DFT code, with the learned potential PET-MAD choosing the steps, 2 runs (2 atoms): 22 to 35 s each on 8 vCPUs (Intel Xeon).", "r²SCAN+rVV10 single point of a molecule in the DFT code, with a search for lower electronic states, 2 runs (2 atoms): 21 to 28 s each on 8 vCPUs (Intel Xeon).", "rev-vdW-DF2 single point of a molecule in the DFT code, with a search for lower electronic states (22 atoms): 23 s on 16 vCPUs (AMD EPYC).", "optB88-vdW single point of a molecule in the DFT code, with a search for lower electronic states (22 atoms): 21 s on 16 vCPUs (AMD EPYC).", "HSE06-D3(BJ) single point of a molecule in the DFT code, with a search for lower electronic states (22 atoms): 9 s on one H200.", "ωB97M-V single point of a molecule in the DFT code, with a search for lower electronic states (22 atoms): 19 s on one H200.", "rev-vdW-DF2 single point of a molecule in the DFT code, with a search for lower electronic states, 2 runs (2 atoms): 29 to 42 s each on 8 vCPUs (Intel Xeon).", "optB88-vdW single point of a molecule in the DFT code, with a search for lower electronic states, 2 runs (2 atoms): 29 to 42 s each on 8 vCPUs (Intel Xeon).", "HSE06-D3(BJ) single point of a molecule in the DFT code, with a search for lower electronic states, 2 runs (2 atoms): 16 to 24 s each on 8 vCPUs (Intel Xeon).", "ωB97M-V single point of a molecule in the DFT code, with a search for lower electronic states, 2 runs (2 atoms): 70 to 97 s each on 8 vCPUs (Intel Xeon).", "rev-vdW-DF2 single point, with a search for lower electronic states, 2 runs (102 to 124 atoms): 45 to 79 s each on 16 vCPUs (AMD EPYC).", "optB88-vdW single point, with a search for lower electronic states, 2 runs (102 to 124 atoms): 48 to 110 s each on 16 vCPUs (AMD EPYC).", "HSE06-D3(BJ) single point, with a search for lower electronic states (102 atoms): 17 s on one H200.", "ωB97M-V single point, with a search for lower electronic states (102 atoms): 52 s on one H200.", "rev-vdW-DF2 single points on 4 structures in the DFT code, with a search for lower electronic states, 3 runs (124 atoms): 588 to 1,366 s each on 16 vCPUs (Intel Xeon).", "optB88-vdW single points on 4 structures in the DFT code, with a search for lower electronic states, 3 runs (124 atoms): 218 to 669 s each on 16 vCPUs (AMD EPYC, Intel Xeon).", "HSE06-D3(BJ) single points on 4 structures in the DFT code, with a search for lower electronic states, 3 runs (124 atoms): 1,844 to 5,666 s each on 16 vCPUs (AMD EPYC, Intel Xeon).", "ωB97M-V single points on 4 structures in the DFT code, with a search for lower electronic states, 3 runs (124 atoms): 7,007 to 9,842 s each on 16 vCPUs (AMD EPYC).", "r²SCAN+rVV10 force constants by finite differences in the DFT code, 22 runs (22 to 124 atoms): 146 to 3,520 s each on 16 vCPUs (AMD EPYC, Intel Xeon).", "HSE06-D3(BJ) single point, with a search for lower electronic states (124 atoms): 604 s on 16 vCPUs (AMD EPYC).", "ωB97M-V single point, with a search for lower electronic states (124 atoms): 1,681 s on 16 vCPUs (AMD EPYC).", "r²SCAN+rVV10 force constants by finite differences in the DFT code (2 atoms): 25 s on 8 vCPUs (AMD EPYC)."]}